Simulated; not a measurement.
{"formula": "AgTeO4", "space_group": "Pca2_1", "property": "refractive index and optical absorption", "method": {"name": "r²SCAN by independent particles, moved to HSE06's gap, without excitons, local fields, phonons or spin–orbit coupling", "program": "dft", "known_error": "We have no test on magnets, and in our tests on 54 other crystals with direct gaps over 1.2 eV, it missed the refractive index measured below the gap by 3% on average."}, "notes": ["Spin–orbit coupling, which is left out, may change the gap and this spectrum.", "The onsets share the error of HSE06's gap. We have no test on such magnets, and in our tests on 44 magnetic insulators of 3d metals HSE06 missed the measured gap by 0.7 eV on average.", "Coordinates of k are in the reciprocal axes of the conventional cell.", "The remaining notes are on the crystal's structure and ground state.", "r²SCAN can choose the wrong magnetic order, or give one to a crystal that really has none."], "caution": "Some of these results are doubtful; see the notes after them.", "values": {"refractive_index_at_long_wavelengths": 2.6, "electronic_permittivity": 6.77, "refractive_index_at_589_nm": 4.08, "refractive_index_at_589_nm_by_polarisation": {"along a": 4.67, "along b": 4.38, "along c": 3.14}, "birefringence_at_long_wavelengths": 0.325, "birefringence_at_589_nm": 1.533, "abbe_number": null, "onset_of_direct_absorption_at_1_per_μm_eV": 1.91, "onset_above_band_gap_eV": 0.26, "onset_of_direct_absorption_at_10_per_μm_eV": 1.95, "direct_absorption_at_589_nm_per_μm": 35, "efficiency_of_an_ideal_solar_cell_0.5_μm_thick_by_direct_absorption_percent": 20.6}, "structure": {"cell": {"a": 5.428, "b": 4.854, "c": 11.11}, "sites": [["Ag", "4a", 0.2282, 0.2458, 0], ["Te", "4a", 0.0889, 0.7508, 0.2442], ["O", "4a", 0.0513, 0.6088, 0.0851], ["O", "4a", 0.091, 0.8886, 0.4041], ["O", "4a", 0.1219, 0.9471, 0.6869], ["O", "4a", 0.2104, 0.4443, 0.7963]], "relaxed_in": "r²SCAN", "starting_structure": "a guess, made by putting other elements into another crystal's structure, and relaxing or resizing it with learned potentials"}, "ground_state": {"method": "r²SCAN", "program": "dft", "energy_above_hull_meV_per_atom": 15, "magnetic_order": "antiferromagnetic"}, "notes_on_the_results": {"notes": ["Every transition is moved up by 1.41 eV, which makes the least direct gap 1.91 eV, as in HSE06. The band gap in HSE06 is 1.66 eV, and without phonons nothing is absorbed between the two.", "The transition across r²SCAN's least direct gap, at a point near k = (0.47, 0.4, 0), is weak: its Kane energy 2|p|²/m is 0.04 eV, as a mean over polarisations (0.11 along a, 0.01 along b and 0.00 along c). No transition at that point up to 3.0 eV higher has a mean Kane energy of 1 eV. But absorption is strong just above that gap, so the transition across the least direct gap doesn't describe the edge.", "The polarisations' onsets lie close together: their spread, from where one reaches 1 per μm to where all do, is 0.04 eV.", "Up to 9 eV, the mean ε₂, smoothed by 0.1 eV, has peaks of 13 at 2.2 eV, 3.4 at 2.9 eV and 4.9 at 4.5 eV.", "Light of 589 nm lies above the direct gap, so the index there is the real part of a complex one, which we haven't tested and which can change fast with the wavelength. The mean index doesn't rise from 656 nm to 486, where it is 3.81 and 1.70, so it has no Abbe number.", "Sunlight (AM1.5G) offers 23.8 mA/cm² above the band gap of 1.66 eV, of which a film 500 nm thick on a mirror, with no reflection at its front, absorbs 16.6 by direct transitions. With only the radiative loss of a perfect absorber with that gap, a film's efficiency would be 20.6%. That is as uncertain as the absorption near the edge.", "The shift exceeds the gap that it corrects, so the strength of the absorption near the edge is uncertain. Where that absorption is strong, the index is uncertain too, even at long wavelengths. In a magnet one shift for all transitions is crude, and those within an ion's own shell, which colour many such crystals, are missing. If p, d or f levels of Te form a band edge, spin–orbit coupling mixes them, which can brighten a weak or forbidden transition, though not one that parity forbids.", "The remaining notes are on the crystal's structure and ground state.", "The crystal's relaxation began in space group P2_1/c with 24 atoms in the primitive cell, and didn't keep that symmetry.", "The crystal lies 15 meV per atom above another structure of this formula, one built by analogy with a form of AgNpO₄, in space group P2_1/c.", "Without a U, the gap in r²SCAN of a compound with moments on an open d shell can be several times too narrow."]}, "run_times": {"this_property": ["HSE06 single point with band energies (24 atoms, 24 k-points, bands at 6 k-points, spin-polarised): 1.8 min on 16 vCPUs (AMD EPYC).", "r²SCAN single point with independent-particle optics (24 atoms, 128 k-points, 184 bands, k·p interpolation between the k-points, spin-polarised): 82 s on 16 vCPUs (AMD EPYC).", "r²SCAN single point with independent-particle optics (24 atoms, 128 k-points, 1 k-point for the optics, 31 empty bands, spin-polarised): 93 s on 16 vCPUs (AMD EPYC).", "Together these used 76 vCPU-minutes."]}}